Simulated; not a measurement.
{"formula": "Ba7AgAu4", "space_group": "Cm", "property": "plasma frequency and Fermi velocity", "method": {"name": "r²SCAN", "program": "The DFT code and BoltzTraP2 26.3.1", "known_error": "In our tests on 28 metals, its plasma frequencies missed the measured ones by 13% in the median and were mostly too high, most of all in the magnets Fe and FeSn, at 1.7 and 2.6 times the measured."}, "notes": ["BoltzTraP2 interpolated the bands from 946 irreducible k-points. The sums over the Fermi surface are at 300 K, without spin–orbit coupling. The plasma frequency is Drude's, unscreened. All electrons are taken to have one mean free path λ, which isn't calculated. Correlations that make electrons heavier are left out."], "values": {"plasma_frequency_eV": 1.99, "rms_fermi_velocity_1e5_m_per_s": 3.07, "resistivity_times_mean_free_path_1e-16_ohm_m2": 40.3, "lowest_plasma_frequency_eV": 1.63, "highest_plasma_frequency_eV": 2.25, "resistivity_times_mean_free_path_along_best_axis_1e-16_ohm_m2": 31.7, "resistivity_times_mean_free_path_along_worst_axis_1e-16_ohm_m2": 59.5}, "structure": {"cell": {"a": 15.637, "b": 4.597, "c": 14.186, "beta": 104.04}, "sites": [["Ba", "2a", 0, 0, 0], ["Ba", "2a", 0.083, 0, 0.572], ["Ba", "2a", 0.2949, 0, 0.4301], ["Ba", "2a", 0.3878, 0, 0.736], ["Ba", "2a", 0.5415, 0, 0.2796], ["Ba", "2a", 0.6957, 0, 0.8349], ["Ba", "2a", 0.7782, 0, 0.1387], ["Ag", "2a", 0.9225, 0, 0.3621], ["Au", "2a", 0.0416, 0, 0.7859], ["Au", "2a", 0.1579, 0, 0.2081], ["Au", "2a", 0.3399, 0, 0.9694], ["Au", "2a", 0.7428, 0, 0.6035]], "relaxed_in": "r²SCAN", "starting_structure": "a calculated one from the Alexandria database"}, "ground_state": {"method": "r²SCAN", "program": "dft", "energy_above_hull_meV_per_atom": 33, "magnetic_order": "none"}, "notes_on_the_results": {"notes": ["The plasma frequency is 2.25 eV at 10° from c, 2.05 at 10° from the normal to the bc plane and 1.63 along b, with a root mean square of 1.99. On their own k-mesh, these sums have 0.67 states per eV and atom at the Fermi level.", "The resistivity times λ is 31.7 × 10⁻¹⁶ Ω m² at 17° from c, 38.2 at 17° from the normal to the bc plane and 59.5 along b, with a harmonic mean of 40.3."]}, "run_times": {"this_property": ["r²SCAN single point with band energies, 7 runs (12 atoms, 108 k-points): from 26 s (bands at 50 k-points) to 2.2 min (bands at 946 k-points) on 16 vCPUs (AMD EPYC), summing to 9.8 min.", "BoltzTraP2, band interpolation and Boltzmann transport, 4 runs (12 atoms, 9 bands): from 2 s (50 irreducible k-points) to 5 s (946 irreducible k-points) on 4 vCPUs (Intel Xeon), summing to 13 s.", "Together these used 2.6 vCPU-hours."]}}